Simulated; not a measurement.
{"formula": "Cu3VTe2S2", "space_group": "Cmm2", "property": "spin–orbit splittings at the band edges", "method": {"name": "r²SCAN with spin–orbit coupling", "program": "dft", "known_error": "In our tests on 11 semiconductors with no atom heavier than tellurium, r²SCAN's split-off energies were typically 5% under the measured ones (in Carrier and Wei, arXiv:cond-mat/0403409), while its gaps are usually too narrow, and its spin splittings have had only one test against measurement (Sakano et al., arXiv:1205.3005)."}, "notes": ["The bands, and so the gap, were made self-consistent with spin–orbit coupling, with no atom moved.", "Coordinates of k are in the reciprocal axes of the conventional cell.", "The remaining notes are on the crystal's structure and ground state.", "r²SCAN puts Cu's and Ag's filled d levels too high, so such a compound's gap is typically 0.6 to 1.1 eV too narrow, and can close."], "caution": "Some of these results are doubtful; see the notes after them.", "values": {"r²SCAN_gap_without_the_coupling_eV": 0.69, "r²SCAN_gap_with_the_coupling_eV": 0.63, "valence_top_at": "near k = (0, 0.98, 0.5)", "conduction_bottom_at": "zone-boundary point k = (0, 0, 0.5)", "valence_spin_splitting_meV": 8, "valence_spin_splitting_coefficient_α_eV_Å": 0.24, "conduction_spin_splitting_meV": 0, "conduction_spin_splitting_coefficient_α_eV_Å": "under 0.05"}, "structure": {"cell": {"a": 7.799, "b": 8.202, "c": 5.62}, "sites": [["Cu", "2a", 0, 0, 0], ["Cu", "4c", 0.25, 0.25, 0.4624], ["V", "2a", 0, 0, 0.4808], ["Te", "4d", 0.2679, 0, 0.7401], ["S", "4e", 0, 0.2193, 0.2539]], "relaxed_in": "r²SCAN", "starting_structure": "a calculated one, made by putting other elements into a structure from the Materials Project or the Crystallography Open Database and relaxing it with the learned potential PET-OMat"}, "ground_state": {"method": "r²SCAN", "program": "dft", "energy_above_hull_meV_per_atom": 5, "magnetic_order": "none"}, "notes_on_the_results": {"notes": ["r²SCAN's gap with the coupling, 0.63 eV, is well under HSE06's with spin–orbit coupling, 1.20, which can make the spin splittings many times too large.", "Without the coupling, neither edge is a threefold level that lies clear of the other bands, so no split-off energy is given.", "Spins at the valence edge: the band's two branches lie 7.8 meV apart. The edge lies 0.016 Å⁻¹ from the zone-boundary point k = (0, 1, 0.5), where time reversal makes them meet, and 2.0 meV higher than the band there. Near that point they part by 2αk, with a linear coefficient α of 0.24 eV Å along [0 1 0], 0.19 along [1 0 0], and next to nothing at right angles to both. The spins keep mostly to one axis, along [1 0 0]. Their component along it makes up 92% of their squared length, with each direction of k weighted by its splitting squared. But the spin–orbit field that splits the branches keeps less to one axis than the spins do, since they follow it more fully along some axes than along others. The field's share, which is the largest α² over the sum of α² along α's three principal axes, is 63%, and counts as the overall share. Rashba's pattern makes up 77% of the spins' squared length, with the same weights.", "Spins at the conduction edge: the band's two branches lie within 1 meV of each other. Near the zone-boundary point k = (0, 0, 0.5) they have no splitting that is linear in k, or one with a coefficient under 0.05 eV Å. The fit gives about 0.029, which is too small to be resolved here."]}, "run_times": {"this_property": ["r²SCAN+SOC single point with band energies (8 atoms, 96 k-points, with a search for the band edges over many further k-points): 37 s on 16 vCPUs (AMD EPYC)."]}}